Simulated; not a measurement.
{"material": "Rh(001) on BeO(10−10) (wurtzite structure)", "family": "metal films on oxides and halides", "design": {"metal": "Rh(001)", "substrate": "BeO(10-10)"}, "interface": "Rh(001) on BeO(10−10) (wurtzite structure)", "metal_structure": "fcc", "model": "A clean film on a clean face, at 0 K. It is strained to a common cell with at least six of its atoms to a layer, and never to a smaller one or a multiple of that, even where the two lattices match, so it usually meets the face at many different sites. The work of adhesion is the work to part them, or twice the metal's surface energy if that is less. The contact angle follows from it by the Young–Dupré equation.", "method": "r²SCAN+rVV10 with PAW at 450 eV, in the DFT code. The learned potential PET-MAD searched for the face's reconstruction and the film's placing, and DFT relaxed the lowest that it found, with the ceramic's lower half held and the film's outer layers rigid. There is no dipole correction. Each material's crystal and surface energy, and an insulator's band edges, were calculated once beforehand, and aren't among this design's timed runs.", "check_against_measurements": {"summary": "The work of adhesion was compared with published wetting, mostly read at second hand (Harding 1970, Ogino 1973, Li 1992, Gladkikh 2015, and others). Nearly all is of liquid drops, whose works were divided by 0.78, the median ratio of the liquids' measured tensions to the calculated surface energies. On 46 pairs, changes were 0.73 J/m² off, against 0.84 for predicting none, but changes of substrate alone were no better than predicting none, and Fe, Co and Ni on silica came out about 1 J/m² too low. So the least change is supported only for a change of metal. A single contact angle, fitted to all pairs, does better, at 0.60. Pairs that reacted in the laboratory were left out, though some are allowed here, such as Ti on MgO. The angle was not scored, and the height and the barrier are unchecked. Three pairs that were found later, on Y₂O₃ and BaTiO₃, were missed by 0.4 to 0.6 J/m², and leave those figures nearly as they are. Only 16 of the listed crystals were compared, so the rest are unchecked, as are films of Sb, Bi and compounds.", "properties": {"work of adhesion": {"bar": "missed, with an error in a change of 0.73 J/m² where at most 0.45 was allowed, and 73% of signs right where 80% were needed", "least_change_taken_as_resolved": "0.8 J/m²"}}, "failed": {"a work of adhesion's change between two substrates": "an error in a change of 0.68 J/m², against a bar of 0.45 and 0.60 for predicting no change"}}, "work_of_adhesion_J_per_m2": 1.05, "work_to_part_J_per_m2": 1.05, "work_to_part_before_sides_relax_J_per_m2": 1.47, "work_to_part_by_PET_MAD_J_per_m2": 0.6, "given_back_as_sides_relax_J_per_m2": {"film": 0.07, "ceramic": 0.36}, "contact_angle_degrees": 131, "metal_surface_energy_J_per_m2": 3.08, "ceramic_surface_energy_mean_of_both_faces_J_per_m2": 1.71, "first_layer_above_highest_ceramic_atom_angstrom": 2.23, "first_layer_to_nearest_ceramic_atom": {"Rh–Be": {"least_angstrom": 2.43, "mean_angstrom": 2.68, "film_atoms": 10, "film_atoms_near_the_least": 7, "near_means_within_angstrom": 0.35}, "Rh–O": {"least_angstrom": 2.24, "mean_angstrom": 2.62, "film_atoms": 10, "film_atoms_near_the_least": 5, "near_means_within_angstrom": 0.35}}, "in_the_top_angstrom_of_a_cell_of_the_bare_face": "2 O and 2 Be", "area_angstrom2": 70.3, "film_principal_strains": [0.03, -0.0485], "angle_as_laid_between_film_shortest_in_plane_bond_and_face_shortest_repeat_degrees": 19.8, "k_mesh": [3, 3, 1], "electron_barrier_with_HSE06_edges_eV": 5.58, "ceramic_HSE06_gap_on_its_mesh_eV": 9.63, "barrier_range_over_the_middle_atoms_eV": 0.55, "barrier_definition": "The bulk's HSE06 conduction edge, lined up on the electrostatic potential at the slab's middle atoms, less the slab's r²SCAN+rVV10 Fermi level. The range is the span of those atoms' line-ups. That span is between single sites of a thin, relaxed slab, and isn't the mean's error. In 173 test designs the innermost atoms alone moved the mean by at most about 0.25 eV.", "bulk_HSE06_and_r2SCAN_edges_seconds_on_16_CPUs": 11, "structure_relaxed_by_PET_MAD": {"cell_angstrom": [[8.06, 0.0, 0.0], [0.0, 8.725, 0.0], [0.0, 0.0, 26.632]], "elements": ["Be", "Be", "Be", "Be", "Be", "Be", "O", "O", "O", "O", "O", "O", "Be", "Be", "Be", "Be", "Be", "Be", "O", "O", "O", "O", "O", "O", "Be", "Be", "Be", "Be", "Be", "Be", "O", "O", "O", "O", "O", "O", "Be", "Be", "Be", "Be", "Be", "Be", "O", "O", "O", "O", "O", "O", "Be", "Be", "Be", "Be", "Be", "Be", "O", "O", "O", "O", "O", "O", "Be", "Be", "Be", "Be", "Be", "Be", "O", "O", "O", "O", "O", "O", "Be", "Be", "Be", "Be", "Be", "Be", "O", "O", "O", "O", "O", "O", "Be", "Be", "Be", "Be", "Be", "Be", "O", "O", "O", "O", "O", "O", "Rh", "Rh", "Rh", "Rh", "Rh", "Rh", "Rh", "Rh", "Rh", "Rh", "Rh", "Rh", "Rh", "Rh", "Rh", "Rh", "Rh", "Rh", "Rh", "Rh", "Rh", "Rh", "Rh", "Rh", "Rh", "Rh", "Rh", "Rh", "Rh", "Rh", "Rh", "Rh", "Rh", "Rh", "Rh", "Rh", "Rh", "Rh", "Rh", "Rh"], "positions_angstrom": [[2.686, 7.883, 5.75], [2.686, 3.52, 5.75], [5.373, 7.883, 5.75], [5.373, 3.52, 5.75], [8.06, 7.883, 5.75], [8.06, 3.52, 5.75], [2.686, 2.053, 5.5], [2.686, 6.415, 5.5], [5.372, 2.053, 5.5], [5.372, 6.415, 5.5], [8.059, 2.053, 5.5], [8.059, 6.415, 5.5], [1.343, 1.495, 6.079], [1.343, 5.857, 6.079], [4.029, 1.495, 6.079], [4.029, 5.857, 6.079], [6.716, 1.495, 6.079], [6.716, 5.857, 6.079], [1.342, 4.211, 6.15], [1.342, 8.573, 6.15], [4.029, 4.211, 6.15], [4.029, 8.573, 6.15], [6.716, 4.211, 6.15], [6.716, 8.573, 6.15], [1.343, 0.046, 7.84], [1.343, 4.408, 7.84], [4.03, 0.046, 7.84], [4.03, 4.408, 7.84], [6.716, 0.046, 7.84], [6.716, 4.408, 7.84], [1.343, 1.653, 7.819], [1.343, 6.016, 7.819], [4.03, 1.653, 7.819], [4.03, 6.016, 7.819], [6.717, 1.653, 7.819], [6.717, 6.016, 7.819], [2.687, 2.186, 8.544], [2.687, 6.549, 8.544], [5.373, 2.186, 8.544], [5.373, 6.549, 8.544], [-0.0, 2.186, 8.544], [-0.0, 6.549, 8.544], [2.687, 3.834, 8.544], [2.687, 8.196, 8.544], [5.373, 3.834, 8.544], [5.373, 8.196, 8.544], [-0.0, 3.834, 8.544], [-0.0, 8.196, 8.544], [2.681, 0.016, 10.12], [2.696, 4.369, 10.127], [5.366, 0.013, 10.124], [5.382, 4.372, 10.126], [-0.01, 0.012, 10.123], [0.01, 4.372, 10.124], [2.688, 1.649, 10.141], [2.69, 6.008, 10.134], [5.373, 1.648, 10.144], [5.376, 6.008, 10.132], [0.001, 1.647, 10.142], [-0.0, 6.009, 10.133], [1.347, 2.203, 10.843], [1.342, 6.571, 10.818], [4.029, 2.206, 10.844], [4.036, 6.57, 10.824], [6.72, 2.204, 10.838], [6.714, 6.569, 10.833], [1.354, 3.828, 10.866], [1.337, 8.199, 10.85], [4.046, 3.829, 10.868], [4.018, 8.201, 10.862], [6.733, 3.833, 10.868], [6.702, 8.195, 10.863], [1.306, 8.034, 12.511], [1.388, 3.677, 12.545], [4.005, 8.035, 12.527], [4.058, 3.678, 12.548], [6.689, 8.034, 12.543], [6.756, 3.677, 12.533], [1.35, 2.035, 12.544], [1.34, 6.404, 12.488], [4.023, 2.035, 12.545], [4.042, 6.403, 12.496], [6.726, 2.037, 12.529], [6.71, 6.394, 12.512], [2.683, 1.413, 13.167], [2.689, 5.787, 13.018], [5.376, 1.434, 13.112], [5.372, 5.771, 13.108], [0.005, 1.391, 13.106], [0.005, 5.806, 13.09], [2.727, 4.264, 13.168], [2.645, 8.572, 13.208], [5.423, 4.218, 13.207], [5.33, 8.612, 13.197], [8.112, 4.259, 13.196], [8.027, 8.573, 13.174], [7.861, 7.164, 15.43], [5.445, 6.283, 15.535], [3.029, 5.401, 15.456], [8.603, 4.548, 15.345], [7.086, 9.833, 15.517], [4.727, 8.9, 15.379], [2.284, 8.004, 15.339], [6.154, 3.661, 15.404], [3.802, 11.446, 15.5], [9.476, 10.636, 15.51], [9.464, 6.298, 17.272], [7.069, 5.44, 17.318], [4.633, 4.523, 17.357], [2.183, 3.67, 17.316], [8.688, 8.901, 17.328], [6.247, 8.039, 17.355], [3.807, 7.119, 17.316], [7.807, 11.568, 17.31], [5.433, 10.646, 17.341], [3.061, 9.718, 17.302], [7.856, 7.154, 19.238], [5.438, 6.282, 19.238], [3.02, 5.409, 19.238], [8.662, 4.537, 19.238], [7.05, 9.772, 19.238], [4.632, 8.899, 19.238], [2.214, 8.027, 19.238], [6.244, 3.664, 19.238], [3.826, 11.516, 19.238], [9.468, 10.644, 19.238], [9.468, 6.282, 21.132], [7.05, 5.409, 21.132], [4.632, 4.537, 21.132], [2.214, 3.664, 21.132], [8.662, 8.899, 21.132], [6.244, 8.027, 21.132], [3.826, 7.154, 21.132], [7.856, 11.516, 21.132], [5.438, 10.644, 21.132], [3.02, 9.772, 21.132]]}, "structure_relaxed_by_DFT": {"cell_angstrom": [[8.06, 0.0, 0.0], [0.0, 8.725, 0.0], [0.0, 0.0, 26.632]], "elements": ["Be", "Be", "Be", "Be", "Be", "Be", "O", "O", "O", "O", "O", "O", "Be", "Be", "Be", "Be", "Be", "Be", "O", "O", "O", "O", "O", "O", "Be", "Be", "Be", "Be", "Be", "Be", "O", "O", "O", "O", "O", "O", "Be", "Be", "Be", "Be", "Be", "Be", "O", "O", "O", "O", "O", "O", "Be", "Be", "Be", "Be", "Be", "Be", "O", "O", "O", "O", "O", "O", "Be", "Be", "Be", "Be", "Be", "Be", "O", "O", "O", "O", "O", "O", "Be", "Be", "Be", "Be", "Be", "Be", "O", "O", "O", "O", "O", "O", "Be", "Be", "Be", "Be", "Be", "Be", "O", "O", "O", "O", "O", "O", "Rh", "Rh", "Rh", "Rh", "Rh", "Rh", "Rh", "Rh", "Rh", "Rh", "Rh", "Rh", "Rh", "Rh", "Rh", "Rh", "Rh", "Rh", "Rh", "Rh", "Rh", "Rh", "Rh", "Rh", "Rh", "Rh", "Rh", "Rh", "Rh", "Rh", "Rh", "Rh", "Rh", "Rh", "Rh", "Rh", "Rh", "Rh", "Rh", "Rh"], "positions_angstrom": [[2.686, 7.883, 5.75], [2.686, 3.52, 5.75], [5.373, 7.883, 5.75], [5.373, 3.52, 5.75], [8.06, 7.883, 5.75], [8.06, 3.52, 5.75], [2.686, 2.053, 5.5], [2.686, 6.415, 5.5], [5.372, 2.053, 5.5], [5.372, 6.415, 5.5], [8.059, 2.053, 5.5], [8.059, 6.415, 5.5], [1.343, 1.495, 6.079], [1.343, 5.857, 6.079], [4.029, 1.495, 6.079], [4.029, 5.857, 6.079], [6.716, 1.495, 6.079], [6.716, 5.857, 6.079], [1.342, 4.211, 6.15], [1.342, 8.573, 6.15], [4.029, 4.211, 6.15], [4.029, 8.573, 6.15], [6.716, 4.211, 6.15], [6.716, 8.573, 6.15], [1.343, 0.046, 7.84], [1.343, 4.408, 7.84], [4.03, 0.046, 7.84], [4.03, 4.408, 7.84], [6.716, 0.046, 7.84], [6.716, 4.408, 7.84], [1.343, 1.653, 7.819], [1.343, 6.016, 7.819], [4.03, 1.653, 7.819], [4.03, 6.016, 7.819], [6.717, 1.653, 7.819], [6.717, 6.016, 7.819], [2.687, 2.186, 8.544], [2.687, 6.549, 8.544], [5.373, 2.186, 8.544], [5.373, 6.549, 8.544], [-0.0, 2.186, 8.544], [-0.0, 6.549, 8.544], [2.687, 3.834, 8.544], [2.687, 8.196, 8.544], [5.373, 3.834, 8.544], [5.373, 8.196, 8.544], [-0.0, 3.834, 8.544], [-0.0, 8.196, 8.544], [2.68, 0.015, 10.128], [2.696, 4.37, 10.136], [5.366, 0.012, 10.132], [5.383, 4.372, 10.133], [-0.011, 0.011, 10.133], [0.012, 4.372, 10.133], [2.687, 1.652, 10.134], [2.69, 6.01, 10.128], [5.372, 1.65, 10.138], [5.377, 6.009, 10.123], [0.001, 1.649, 10.133], [0.0, 6.011, 10.126], [1.345, 2.195, 10.851], [1.342, 6.566, 10.826], [4.026, 2.201, 10.848], [4.038, 6.562, 10.83], [6.722, 2.196, 10.843], [6.714, 6.56, 10.841], [1.355, 3.829, 10.861], [1.335, 8.202, 10.844], [4.046, 3.833, 10.859], [4.018, 8.2, 10.851], [6.733, 3.833, 10.858], [6.701, 8.195, 10.854], [1.306, 8.042, 12.515], [1.388, 3.68, 12.548], [4.002, 8.033, 12.524], [4.061, 3.687, 12.545], [6.685, 8.033, 12.542], [6.76, 3.68, 12.526], [1.347, 2.03, 12.524], [1.342, 6.403, 12.475], [4.019, 2.038, 12.525], [4.049, 6.397, 12.481], [6.728, 2.033, 12.51], [6.71, 6.389, 12.497], [2.678, 1.423, 13.178], [2.695, 5.8, 13.023], [5.373, 1.437, 13.087], [5.378, 5.776, 13.139], [0.004, 1.401, 13.135], [0.005, 5.812, 13.1], [2.732, 4.273, 13.158], [2.647, 8.58, 13.184], [5.429, 4.214, 13.183], [5.324, 8.621, 13.17], [8.11, 4.262, 13.178], [8.02, 8.575, 13.16], [7.849, 7.128, 15.39], [5.422, 6.278, 15.514], [2.993, 5.434, 15.427], [8.604, 4.522, 15.342], [7.061, 9.831, 15.484], [4.713, 8.866, 15.341], [2.228, 8.053, 15.335], [6.13, 3.686, 15.354], [3.785, 11.435, 15.451], [9.449, 10.643, 15.496], [9.447, 6.294, 17.261], [7.046, 5.425, 17.287], [4.614, 4.529, 17.314], [2.176, 3.678, 17.288], [8.668, 8.886, 17.296], [6.233, 8.034, 17.314], [3.795, 7.147, 17.282], [7.8, 11.554, 17.281], [5.418, 10.649, 17.309], [3.037, 9.741, 17.278], [7.839, 7.158, 19.211], [5.421, 6.285, 19.211], [3.003, 5.413, 19.211], [8.645, 4.54, 19.211], [7.033, 9.775, 19.211], [4.615, 8.903, 19.211], [2.197, 8.03, 19.211], [6.227, 3.668, 19.211], [3.809, 11.52, 19.211], [9.451, 10.648, 19.211], [9.451, 6.285, 21.105], [7.033, 5.413, 21.105], [4.615, 4.54, 21.105], [2.197, 3.668, 21.105], [8.645, 8.903, 21.105], [6.227, 8.03, 21.105], [3.809, 7.158, 21.105], [7.839, 11.52, 21.105], [5.421, 10.648, 21.105], [3.003, 9.775, 21.105]]}, "run_times": ["search of a film's placings with PET-MAD (136 atoms): 58 s on 16 vCPUs (AMD EPYC).", "r²SCAN+rVV10 relaxation of a slab, 5 runs (40 to 136 atoms): 22 to 365 s each on 16 vCPUs (AMD EPYC).", "r²SCAN+rVV10 levels of a slab (136 atoms): 56 s on 16 vCPUs (AMD EPYC)."]}